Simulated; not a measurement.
{"formula": "Pr5As2O10Cl", "space_group": "C2/m", "property": "orbital make-up of the electronic states", "method": {"name": "r²SCAN, with Löwdin's projections of the states", "program": "our DFT code", "known_error": "In our tests on 61 crystals, our DFT code and VASP agreed within 0.05 eV on a centre and 1 point on a share nine times in ten, but another choice of orbitals often changes a share by 10 to 60% of itself, and typically moves a centre by 0.1 eV, or by 0.3 for an early metal's d and 0.7 for a metal's p."}, "notes": ["Our DFT code projects the states on free atoms' orbitals, made orthogonal by Löwdin's method, and our own script averages over energy, so counts and shares are approximate.", "A shell's centre is the mean energy of the middle 80% of its filled states, over all its element's atoms, and its marks are the means around their 10% and 90% points. Its count includes its share of the bonds, so a formally empty shell has one too.", "What a shell has below the lowest energy that is counted, as in the 2s bands of N, O and F, is left out, so its count can be short.", "Energies are from the valence-band top, and states are counted down to −12 eV, or −17 for As 4s. A shell may have gaps between its marks, so its centre is a mean and needn't be a level. Weight in a distant band can pull a mark far out, and the centre too.", "The shares of the highest filled and the lowest empty state are means over any states that are degenerate with them. Those within 0.3 eV can differ, since a flatter band nearby can outweigh that state.", "The rest of the states lies in shells that aren't named, such as most elements' outer s, or in no orbital, as between the atoms. Most metals' empty p shells aren't projected on, so their neighbours' counts and shares take in part of that weight.", "The d shell of Pr is wide enough to take in part of the neighbours' states, so its weight in the filled states can be too high.", "The remaining notes are on the crystal's structure and ground state.", "Pr is calculated as trivalent, with its 4f electrons held in the core, so their moment and levels are left out. Its PAW file is pslibrary's, regenerated with an added f projector that was set by agreement with VASP.", "Pr's filled 4f level can really lie above the anions' bands, and narrow the gap greatly.", "The gap in r²SCAN is usually too narrow, unless a real 4f level lies inside it."], "values": {"filled_shells": {"Pr 5d": {"electrons_per_atom": 1.2, "centre_eV": -2.64, "lower_mark_eV": -4.6, "upper_mark_eV": -1.3}, "As 4s": {"electrons_per_atom": 1.3, "centre_eV": -6.86, "lower_mark_eV": -9.8, "upper_mark_eV": -0.2}, "As 4p": {"electrons_per_atom": 1.8, "centre_eV": -3.77, "lower_mark_eV": -5.1, "upper_mark_eV": -0.2}, "O 2p": {"electrons_per_atom": 4.9, "centre_eV": -2.35, "lower_mark_eV": -4.8, "upper_mark_eV": -0.9}, "Cl 3p": {"electrons_per_atom": 5.6, "centre_eV": -2.22, "lower_mark_eV": -3.2, "upper_mark_eV": -1.1}}, "shares_within_0.3_eV_of_the_valence_band_top_percent": {"O 2p": 50, "As 4p": 18, "As 4s": 16, "Cl 3p": 9, "Pr 5d": 4, "the rest": 4}, "shares_within_0.3_eV_of_the_conduction_band_bottom_percent": {"Pr 5d": 70, "O 2p": 13, "As 4p": 8, "As 4s": 2, "the rest": 6}, "shares_of_the_highest_filled_state_percent": {"O 2p": 54, "As 4p": 16, "As 4s": 15, "Cl 3p": 9, "Pr 5d": 3, "the rest": 4}, "shares_of_the_lowest_empty_state_percent": {"Pr 5d": 73, "O 2p": 13, "As 4p": 6, "As 4s": 3, "the rest": 5}}, "structure": {"cell": {"a": 12.607, "b": 5.738, "c": 9.162, "beta": 116.93}, "sites": [["Pr", "2a", 0, 0, 0], ["Pr", "4i", 0.2515, 0, 0.8687], ["Pr", "4i", 0.5023, 0, 0.2944], ["As", "4i", 0.2165, 0, 0.3901], ["O", "4i", 0.3574, 0, 0.3936], ["O", "8j", 0.1197, 0.2539, 0.9158], ["O", "8j", 0.143, 0.2322, 0.2485], ["Cl", "2c", 0, 0, 0.5]], "relaxed_in": "r²SCAN", "starting_structure": "a calculated one from the Materials Project"}, "ground_state": {"method": "r²SCAN", "program": "our DFT code", "energy_above_hull_meV_per_atom": 0, "magnetic_order_without_4f_moments": "none"}, "run_times": {"this_property": ["Our DFT code, r²SCAN single point with density of states (18 atoms, 6×6×6 k-mesh, 12×12×12 k-mesh for the density of states): 93 s on 16 vCPUs (AMD EPYC)."]}}